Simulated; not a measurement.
{"formula": "Rb3CmP2S8", "space_group": "P2_1", "property": "electric field gradients and quadrupole couplings", "method": {"name": "r²SCAN+rVV10", "program": "dft", "known_error": "In our tests on 74 crystals, none a known magnet or with a U, 83 quadrupole couplings lay typically 10% from the measured ones, but small ones can be far off, and in four salts with nearly degenerate d orbitals Fe's Mössbauer splittings were mostly 1.6 to 3 times too large."}, "notes": ["The gradients are for atoms at rest. Vzz is the tensor's principal value of largest size. A coupling is the size of eQVzz/h, for the isotope's tabulated quadrupole moment Q (Stone, IAEA, INDC(NDS)-0833, 2021). A site's number counts its element's sites in the structure's order.", "Spin–orbit coupling is left out, which can move the gradients at and beside Cm. In our tests it moved some heavy elements' by next to nothing, and Bi's in Bi₂Se₃ by over half.", "The gradients are those of the magnetic state, whose order, uneven filling of the orbitals or slight distortion can give a site a gradient or an asymmetry that the structure's symmetry forbids. Where it makes a site's atoms differ, the largest is given. An NQR line leaves out the hyperfine field of that order, which would split it.", "The remaining notes are on the crystal's structure and ground state.", "Nearly all the compounds of Cm from which the hull is built are copies of like elements' compounds, so a missing competing phase is likelier than usual.", "The gap in r²SCAN+rVV10 is typically 20 to 30% too narrow, by our tests.", "r²SCAN+rVV10 can choose the wrong magnetic order, or give one to a crystal that really has none."], "caution": "The crystal's structure or ground state is in some doubt; see the notes after the results.", "values": {"sites": {"Rb1": {"Vzz_1e21_V_per_m2": 1.56, "asymmetry": 0.44, "Vzz_axis": "towards a neighbouring P", "isotope": "87Rb", "quadrupole_coupling_size_MHz": 5.04, "highest_NQR_line_MHz": 2.6}, "Rb2": {"Vzz_1e21_V_per_m2": 2.44, "asymmetry": 0.36, "Vzz_axis": "at 81° to its shortest bond (to S)", "isotope": "87Rb", "quadrupole_coupling_size_MHz": 7.89, "highest_NQR_line_MHz": 4.03}, "Rb3": {"Vzz_1e21_V_per_m2": -3.98, "asymmetry": 0.51, "Vzz_axis": "towards a neighbouring S", "isotope": "87Rb", "quadrupole_coupling_size_MHz": 12.8, "highest_NQR_line_MHz": 6.69}, "Cm": {"Vzz_1e21_V_per_m2": null}, "P1": {"Vzz_1e21_V_per_m2": -1.35, "asymmetry": 0.26}, "P2": {"Vzz_1e21_V_per_m2": 0.92, "asymmetry": 0.32}, "S1": {"Vzz_1e21_V_per_m2": 19.0, "asymmetry": 0.09, "isotope": "33S", "quadrupole_coupling_size_MHz": 31.8, "highest_NQR_line_MHz": 15.9}, "S2": {"Vzz_1e21_V_per_m2": 17.2, "asymmetry": 0.23, "isotope": "33S", "quadrupole_coupling_size_MHz": 28.9, "highest_NQR_line_MHz": 14.6}, "S3": {"Vzz_1e21_V_per_m2": 17.3, "asymmetry": 0.33, "isotope": "33S", "quadrupole_coupling_size_MHz": 29.0, "highest_NQR_line_MHz": 14.8}, "S4": {"Vzz_1e21_V_per_m2": 18.0, "asymmetry": 0.23, "isotope": "33S", "quadrupole_coupling_size_MHz": 30.2, "highest_NQR_line_MHz": 15.2}, "S5": {"Vzz_1e21_V_per_m2": 17.9, "asymmetry": 0.39, "isotope": "33S", "quadrupole_coupling_size_MHz": 30.1, "highest_NQR_line_MHz": 15.4}, "S6": {"Vzz_1e21_V_per_m2": 17.9, "asymmetry": 0.12, "isotope": "33S", "quadrupole_coupling_size_MHz": 30.1, "highest_NQR_line_MHz": 15.1}, "S7": {"Vzz_1e21_V_per_m2": 16.9, "asymmetry": 0.21, "isotope": "33S", "quadrupole_coupling_size_MHz": 28.4, "highest_NQR_line_MHz": 14.3}, "S8": {"Vzz_1e21_V_per_m2": 18.7, "asymmetry": 0.24, "isotope": "33S", "quadrupole_coupling_size_MHz": 31.3, "highest_NQR_line_MHz": 15.8}}}, "structure": {"cell": {"a": 9.59, "b": 6.756, "c": 11.415, "beta": 89.33}, "sites": [["Rb", "2a", 0.099, 0, 0.347], ["Rb", "2a", 0.1343, 0.498, 0.0894], ["Rb", "2a", 0.344, 0.5009, 0.5655], ["Cm", "2a", 0.3891, 0.9809, 0.85], ["P", "2a", 0.1315, 1.0029, 0.6841], ["P", "2a", 0.406, 0.0197, 0.1604], ["S", "2a", 0.0563, 0.5082, 0.3918], ["S", "2a", 0.1515, 0.7535, 0.7875], ["S", "2a", 0.1599, 0.2429, 0.7925], ["S", "2a", 0.229, 1.0009, 0.0629], ["S", "2a", 0.3048, 0.999, 0.5785], ["S", "2a", 0.3981, 0.2595, 0.2689], ["S", "2a", 0.4326, 0.5738, 0.9555], ["S", "2a", 0.4283, 0.7699, 0.258]], "relaxed_in": "r²SCAN+rVV10", "starting_structure": "a guess, made by putting other elements into another crystal's structure, with its cell estimated from like compounds, by learned potentials and a fit to DFT's volumes"}, "ground_state": {"method": "r²SCAN+rVV10", "program": "dft", "energy_above_hull_meV_per_atom": 0, "magnetic_order": "ferromagnetic", "kind_of_order_is_decided_in_this_method": false}, "notes_on_the_results": {"notes": ["In 10²¹ V/m², Vzz comes out as −22.1 (asymmetry 0.19) at Cm. That isn't given as a value, since the f shell may be partly filled, and this calculation can't be relied on for which of its orbitals are filled.", "The remaining notes are on the crystal's structure and ground state.", "The magnetic order is undecided, since the lowest states are too close to rank with confidence.", "The gap depends on the order: in r²SCAN+rVV10 and on the same k-points, another state, with opposed spins and no net moment, has a gap that is 0.13 eV wider."]}, "run_times": {"this_property": ["r²SCAN+rVV10 single point with electric field gradients (28 atoms, 60 k-points, spin-polarised): 2.6 min on 16 vCPUs (Intel Xeon)."]}}